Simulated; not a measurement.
{"formula": "Ba2Au2Al6Ge3", "space_group": "I4mm", "property": "Bader charges", "method": {"name": "r²SCAN, with Bader's analysis of the density", "program": "our DFT code", "known_error": "In our tests on over 100 crystals, our DFT code's and VASP's mean charges of an element differed by 0.01 e in the median, and by about 0.3 e at most, in perchlorates, where our DFT code's match a calculation with all the electrons."}, "notes": ["Sites are numbered by element in the order of the structure's list, and are given only where an element's atoms differ by 0.05 e or more.", "A Bader charge is not an oxidation state: in a salt it's usually smaller, and in an alloy it also counts how the atoms share the space.", "Our own script averages the atoms' charges, and gives any maximum of the density on a bond between two like atoms of a non-metal or metalloid to those atoms.", "Electrons between the atoms, as in an electride, count as an atom's unless the density has a maximum there.", "The values leave out spin–orbit coupling."], "values": {"mean_charges_e": {"Ba": 1.28, "Au": -3.06, "Al": 1.65, "Ge": -2.12}, "charges_of_unlike_sites_e": {"Ba1": 1.24, "Ba2": 1.32, "Au1": -3.83, "Au2": -2.29, "Al1": 1.75, "Al2": 1.71, "Al3": 1.5, "Ge1": -1.95, "Ge2": -2.18, "Ge3": -2.24}, "mean_basin_volumes_Å3": {"Ba": 26.8, "Au": 36.0, "Al": 9.5, "Ge": 34.7}}, "structure": {"cell": {"a": 4.325, "c": 30.632}, "sites": [["Ba", "2a", 0, 0, 0], ["Ba", "2a", 0, 0, 0.2949], ["Au", "2a", 0, 0, 0.1438], ["Au", "2a", 0, 0, 0.5497], ["Al", "4b", 0, 0.5, 0.0958], ["Al", "4b", 0, 0.5, 0.1903], ["Al", "4b", 0, 0.5, 0.4067], ["Ge", "2a", 0, 0, 0.456], ["Ge", "2a", 0, 0, 0.7398], ["Ge", "2a", 0, 0, 0.8603]], "relaxed_in": "r²SCAN", "starting_structure": "a calculated one, made by putting other elements into a structure from the Materials Project or the Crystallography Open Database and relaxing it with the learned potential PET-OMat"}, "ground_state": {"method": "r²SCAN", "program": "our DFT code", "energy_above_hull_meV_per_atom": 15, "magnetic_order": "none"}, "run_times": {"this_property": ["Our DFT code, r²SCAN single point with Bader charges (13 atoms, 324 k-points): 46 s on 4 vCPUs (AMD EPYC)."]}}